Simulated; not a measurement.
{"formula": "SrZn3As3", "space_group": "P6_3/m", "property": "Bader charges", "method": {"name": "r²SCAN+rVV10, with Bader's analysis of the density", "program": "our DFT code", "known_error": "In our tests on over 100 crystals, our DFT code's and VASP's mean charges of an element differed by 0.01 e in the median, and by about 0.3 e at most, in perchlorates, where our DFT code's match a calculation with all the electrons."}, "notes": ["A Bader charge is not an oxidation state: in a salt it's usually smaller, and in an alloy it also counts how the atoms share the space.", "Our own script averages the atoms' charges, and gives any maximum of the density on a bond between two like atoms of a non-metal or metalloid to those atoms.", "Electrons between the atoms, as in an electride, count as an atom's unless the density has a maximum there."], "structure": {"cell": {"a": 9.73, "c": 4.182}, "sites": [["Sr", "2c", "1/3", "2/3", 0.25], ["Zn", "6h", 0.3915, 0.055, 0.25], ["As", "6h", 0.4079, 0.3149, 0.25]], "relaxed_in": "r²SCAN+rVV10", "starting_structure": "a calculated one from the Alexandria database"}, "values": {"mean_charges_e": {"Sr": 1.44, "Zn": 0.47, "As": -0.95}, "mean_basin_volumes_Å3": {"Sr": 18.5, "Zn": 16.6, "As": 30.3}}, "ground_state": {"method": "r²SCAN+rVV10", "program": "our DFT code", "energy_above_hull_meV_per_atom": 140, "magnetic_order": "none"}, "notes_on_the_results": {"notes": ["The basins leave out 7% of the cell, where the density is under 0.001 electrons per bohr³."]}, "run_times": {"this_property": ["Our DFT code, r²SCAN+rVV10 single point with Bader charges (14 atoms, 300 k-points): 17 s on 16 vCPUs (Intel Xeon)."]}}